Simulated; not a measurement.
{"formula": "Zn3In2Se6", "space_group": "R3", "property": "point defect", "of": {"defect": "Al on Zn's site"}, "method": {"name": "r²SCAN+rVV10 supercell at one k-point, searched from several starting structures in PBEsol, corrected for its size, and set against HSE06's band edges", "program": "VASP 6.6.1, with our DFT code for the band edges and the permittivity, and pydefect 0.10.1 for the correction"}, "notes": ["Charges from +1 to −1 were calculated, in a supercell of 55 atoms whose images lie 10.4 Å apart. There, at one mean-value k-point, away from Γ, VASP relaxed twelve defect structures with PBEsol, and then, with r²SCAN+rVV10, the best at each charge that the defect held. A relaxation stops, often at its first step in the second functional, once it is predicted to gain under 4 meV more in the first or 8 meV in the second, and that gain is counted. One that runs out of steps may have up to 50 meV left. The size correction (after Kumagai and Oba) uses a static permittivity of 9.7 to 11.1 by axis.", "Only the nearest neighbours are listed, so longer bonds may be left out.", "The remaining notes are on the crystal's structure and ground state.", "The gap in r²SCAN+rVV10 is typically 20 to 30% too narrow, by our tests."], "structure": {"cell": {"a": 6.956, "c": 19.848}, "sites": [["Zn", "9b", 0.0016, 0.3139, 0], ["In", "3a", 0, 0, 0.1632], ["In", "3a", 0, 0, 0.4964], ["Se", "3a", 0, 0, 0.2957], ["Se", "3a", 0, 0, 0.6279], ["Se", "3a", 0, 0, 0.9503], ["Se", "9b", 0.0363, 0.3699, 0.456]], "relaxed_in": "r²SCAN+rVV10", "starting_structure": "a calculated one, made by putting other elements into a structure from the Materials Project or the Crystallography Open Database and relaxing it with the learned potential PET-OMat"}, "values": {"host_band_gap_eV": 1.88, "stable_charges": [1, 0], "transition_levels": [{"charges": "+1/0", "above_valence_band_eV": 1.86, "below_conduction_band_eV": 0.02, "kind": "shallow donor"}], "formation_energy_with_fermi_level_at_valence_band_top_eV": {"+1": -1.1, "0": 0.76, "-1": 3.35}, "formation_energy_with_fermi_level_in_mid_gap_eV": -0.16, "growth_for_these_energies": {"favours_the_defect": "most", "chemical_potentials_from_elements_at_0_K_eV": {"Al": -1.26, "Zn": -0.77}, "in_equilibrium_with": ["the phases into which the crystal would decompose, in its place", "solid ZnSe from the Materials Project", "solid ZnIn₂Se₄ from the Materials Project", "solid InSe from the Materials Project", "solid ZnAl₂Se₄ from the Materials Project"]}}, "ground_state": {"method": "r²SCAN+rVV10", "program": "our DFT code", "energy_above_hull_meV_per_atom": 19, "magnetic_order": "none"}, "notes_on_the_results": {"notes": ["Aligned by the mean electrostatic potential, HSE06's valence-band top lies 0.30 eV below r²SCAN+rVV10's, and its conduction-band bottom 0.20 eV above r²SCAN+rVV10's, whose gap is 1.38 eV with the supercell's settings. Unless it is said below, a deep level stays put while those edges move, so its depth changes by that edge's shift.", "The level (+1/0) is shallow: no deeper state of its electron was found by a search that began in PBEsol, and a hydrogen-like model with a calculated band mass of 0.15 free-electron masses binds it by roughly 0.02 eV. No negative state was found to be stable in the gap (though the crossing (+1/−1) lies only 0.34 eV inside the conduction band).", "At a charge of +1, it has 4 Se at 2.36 to 2.45 Å, where Zn had 4 Se at 2.39 to 2.52 Å.", "At a charge of −1 it or the atoms near it can rearrange, but the best such structure that was found misses being stable by 0.70 eV where it comes nearest: it has 4 Se at 2.33 to 2.46 Å, where Zn had 4 Se at 2.39 to 2.52 Å, and one Se atom has moved 0.8 Å away from the defect's site.", "These energies put the crystal 19 meV per atom above its competing phases of other formulas, which is within the functional's error, so it is taken as level with them, which narrows the chemical potentials' range or fixes them.", "At a charge of −1 the extra electrons spread widely from each of the search's usual starting structures that settled in PBEsol, whose conduction band lies too low. So four distorted starting structures were relaxed again at a k-point where that band lies 0.22 eV higher. The lowest structure that kept those electrons localised was relaxed in r²SCAN+rVV10 at the usual k-point, and kept them there too.", "With the Fermi level less than 1.10 eV above the valence-band top its energy is below zero, so it would form until it had pushed the Fermi level back."], "on_the_method": {"known_error": "Twenty donors' levels were 0.15 eV from measured ones on average, but the seven deeper than 0.1 eV were 0.4 off and the worst 1.4; formation energies were 0.5 eV off for Schottky and Frenkel pairs, nearly all in halides, and a like calculation of neutral oxygen vacancies was 0.8 eV off."}}, "run_times": {"this_property": ["Our DFT code, r²SCAN single point, 2 runs (11 atoms): 11 s (50 k-points) and 24 s (162 k-points) on 4 vCPUs (AMD EPYC).", "Our DFT code, r²SCAN single point with band energies, 4 runs (11 atoms): from 11 s (50 k-points, bands at 3 k-points) to 28 s (81 k-points, bands at 4 k-points) on 4 vCPUs, summing to 77 s.", "Our DFT code, HSE06 single point (11 atoms, 4×4×4 k-mesh): 53 s on 16 vCPUs (AMD EPYC).", "Our DFT code, r²SCAN DFPT Γ-point phonons, permittivity and Born charges with their ground state (11 atoms, 98 k-points, further k-points of its own for the field's response): 72 s on 16 vCPUs (AMD EPYC).", "pydefect, finite-size charge corrections, 19 runs: 2 to 4 s each on 4 vCPUs, summing to 48 s.", "Its runs, timed or not, include those on the perfect crystal, and any on an element, but not those behind its hull of competing phases."]}}